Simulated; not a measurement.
{"formula": "CeMg", "space_group": "P4/mmm", "property": "magnetic ground state among collinear orders", "method": {"name": "r²SCAN", "program": "dft", "known_error": "On compounds of Ce, Yb and the actinides in our tests, it told rightly whether a magnet has a net moment or is an antiferromagnet in 29 of 41, and gave moments to 30 of 43 that have no magnetic order."}, "notes": ["The moments are spins alone, and a site's is that within a sphere whose radius is about 0.4 of its atom's shortest bond.", "r²SCAN leaves the 4f electron of trivalent Ce at the Fermi level, which can make an insulator a metal. A partly filled 4f shell has several states in r²SCAN, and a calculation can end in one that is up to 0.1 eV per atom above the lowest.", "r²SCAN can give a metal moments that are too large, or that the real one lacks, and can choose the wrong order.", "The moment on Ce is the spin alone, without the orbital moment, which opposes the spin and is usually larger."], "caution": "Some of these results are doubtful; see the notes after them.", "structure": {"cell": {"a": 3.826, "c": 4.101}, "sites": [["Ce", "1a", 0, 0, 0], ["Mg", "1d", 0.5, 0.5, 0.5]], "relaxed_in": "r²SCAN", "starting_structure": "a calculated one from the Materials Project"}, "values": {"magnetic_order": "antiferromagnetic", "kind_of_order_is_decided_in_this_method": true, "net_moment_μB_per_formula_unit": 0.0, "site_moments_μB": {"Ce": [1.22, -1.22]}, "list_of_orders_from_another_structure_or_filling": [{"order": "the ground state's order (spins opposed in 1/3 of the Ce–Ce pairs at 3.88 Å)", "energy_meV_per_magnetic_atom": -162}, {"order": "spins opposed in 2/3 of the Ce–Ce pairs at 3.88 Å", "energy_meV_per_magnetic_atom": -88}, {"order": "spins opposed in all of the Ce–Ce pairs at 3.88 Å", "energy_meV_per_magnetic_atom": -39}, {"order": "parallel spins (0.9 μB on Ce)", "energy_meV_per_magnetic_atom": 0}]}, "ground_state": {"method": "r²SCAN", "program": "dft", "energy_above_hull_meV_per_atom": 44}, "notes_on_the_results": {"notes": ["By their coarse meshes of k-points, the list's energies can be several meV off.", "The crystal's relaxation began in space group Pm-3m with 2 atoms in the primitive cell, and didn't keep that symmetry.", "Another structure of this formula, one from the Materials Project in space group C2/m, lies 7 meV per atom below the crystal.", "Spins are parallel out to 3.83 Å, and opposed in all of the Ce–Ce pairs at 4.10 Å and in none at 5.41 Å. The spins form alternating (001) layers, 4.1 Å apart. In the usual cubic axes of the undistorted crystal, they are (100) layers.", "This is the lowest state found from five collinear starts. The list's distances and energies, per Ce, are from rougher runs with fewer k-points, on the structure to which parallel spins first relaxed. With the two compared states relaxed and with the full k-points, this state lies 27 meV per Ce below parallel spins. The list leaves out the state without moments, which lies at +102.", "Parallel spins gain 155 meV per Ce by a distortion that changes the crystal's symmetry, to which an opposed order led, and the comparison allows for that. Much of that gain may come from another filling of the f orbitals, and not from the atoms' moves.", "The list is from before parallel spins gained 155 meV per Ce, so its differences hold much of that gain, and aren't couplings of the spins."]}}